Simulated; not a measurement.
{"formula": "Sr4Cu3In", "space_group": "Pmm2", "property": "plasma frequency and Fermi velocity", "method": {"name": "r²SCAN", "program": "The DFT code and BoltzTraP2 26.3.1", "known_error": "In our tests on 28 metals, its plasma frequencies missed the measured ones by 13% in the median and were mostly too high, most of all in the magnets Fe and FeSn, at 1.7 and 2.6 times the measured."}, "notes": ["BoltzTraP2 interpolated the bands from 1005 irreducible k-points. The sums over the Fermi surface are at 300 K, without spin–orbit coupling. The plasma frequency is Drude's, unscreened. All electrons are taken to have one mean free path λ, which isn't calculated. Correlations that make electrons heavier are left out."], "structure": {"cell": {"a": 4.556, "b": 4.529, "c": 11.784}, "sites": [["Sr", "1a", 0, 0, 0], ["Sr", "1b", 0, 0.5, 0.3011], ["Sr", "1c", 0.5, 0, 0.5108], ["Sr", "1d", 0.5, 0.5, 0.7792], ["Cu", "1a", 0, 0, 0.6914], ["Cu", "1b", 0, 0.5, 0.5983], ["Cu", "1c", 0.5, 0, 0.2115], ["In", "1d", 0.5, 0.5, 0.0894]], "relaxed_in": "r²SCAN", "starting_structure": "a calculated one from the Alexandria database"}, "values": {"plasma_frequency_eV": 3.33, "rms_fermi_velocity_1e5_m_per_s": 4.18, "resistivity_times_mean_free_path_1e-16_ohm_m2": 20.9, "lowest_plasma_frequency_eV": 2.33, "highest_plasma_frequency_eV": 4.11, "resistivity_times_mean_free_path_along_best_axis_1e-16_ohm_m2": 14.6, "resistivity_times_mean_free_path_along_worst_axis_1e-16_ohm_m2": 38.7}, "ground_state": {"method": "r²SCAN", "program": "dft", "energy_above_hull_meV_per_atom": 82, "magnetic_order": "none"}, "notes_on_the_results": {"notes": ["The plasma frequency is 4.11 eV along b, 3.32 along a and 2.33 along c, with a root mean square of 3.33. On their own k-mesh, these sums have 0.74 states per eV and atom at the Fermi level.", "The resistivity times λ is 14.6 × 10⁻¹⁶ Ω m² along b, 20.4 along a and 38.7 along c, with a harmonic mean of 20.9."]}, "run_times": {"this_property": ["r²SCAN single point with band energies (8 atoms, 196 k-points, bands at 72 k-points): 40 s on 4 vCPUs (AMD EPYC).", "r²SCAN single point with band energies, 7 runs (8 atoms, 196 k-points): from 13 s (bands at 158 k-points) to 26 s (bands at 503 k-points) on 16 vCPUs (AMD EPYC), summing to 2.5 min.", "BoltzTraP2, band interpolation and Boltzmann transport, 4 runs (8 atoms, 7 bands): from 3 s (72 irreducible k-points) to 7 s (1,005 irreducible k-points) on 4 vCPUs (AMD EPYC), summing to 17 s.", "Together these used 44 vCPU-minutes."]}}